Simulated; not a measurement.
{"fragment": "Al(C2H5)3", "formula": "AlC6H15", "face": "γ-TiAl(110)", "about": "Part of a network of reactions for the thermal atomic layer deposition of TiAl on itself. The slab was cut from the crystal at rev-vdW-DF2's lattice (a = 2.808, c = 4.064 Å), and is 8.4 Å thick, with its lowest 57% of atoms held and Al outermost. Its indices are those of the usual four-atom cell, whose a is √2 times that one. In rev-vdW-DF2 it had the lowest surface energy, by only 1 to 3%, of 8 endings of 5 low-index faces that aren't polar, each in its smallest cell, at chemical potentials midway between those of the film's equilibria with its two neighbouring solids. In rev-vdW-DF2's tests of this slab with Cl, CO and an adatom, a finer k-mesh than the energies' moved an energy of adsorption by up to 0.02 eV (1.3%), a wider cell (where the site was the same) by 0.02 eV (1.4%), and more held layers by 0.09 eV (6.0%), where the percentages are of those energies' mean size. The film is taken to be this form of the crystal, though it may grow in another, or be amorphous. The clean slab has no moment in rev-vdW-DF2, but r²SCAN+rVV10 has a magnetic state that is 5 meV an atom lower, which isn't used.", "method": "Plane-wave PAW DFT. rev-vdW-DF2 made the structures and vibrations, from starts that learned potentials proposed, and r²SCAN+rVV10, optB88-vdW and RPBE are single points on those structures. optB88-vdW is close kin to rev-vdW-DF2, so their agreement shows little, and RPBE has no dispersion, so it binds large fragments too weakly. A star marks what is adsorbed. Each fragment is alone in its cell on a clean face, where a film that grows is crowded and rough. Energies are electronic, with no zero-point energy unless they say so. The slab is Al48Ti36, with its lowest 48 atoms held, in a cell of 1.37 nm² by 27.5 Å, with a dipole correction. Its k-mesh is 2×2 shifted for structures and 3×3 for energies, which are extrapolated from a Gaussian smearing of 0.2 eV. Each energy had a search for lower electronic states. rev-vdW-DF2's also tested for a magnet, and the other methods have spin only where it found one. Free molecules and solids were relaxed in rev-vdW-DF2 too, in cells and meshes of their own, and each method has one cutoff for them and the slab. Atoms count as bonded within 1.22 times the sum of their covalent radii plus 0.1 Å, and hollows of different stacking aren't told apart. Wavenumbers are with the slab held still, so by the reduced mass the stretch of a bond to one of its atoms is too low, by up to about half where that atom is much the lighter.", "search": "The learned potential PET-MAD relaxed 112 starts, which were made by bringing the free molecule down onto the face, and as that could put its centre on the slab, 72 more that were docked. It then tried 96 changes to the lowest. Another learned potential relaxed 144 more starts. DFT relaxed 5 of the proposed structures.", "known_errors": ["Against 9 binding energies of H, O and small molecules on Ru, Rh and Ir, derived from measurements, the mean absolute error was 0.33 eV (29% of the mean size) in rev-vdW-DF2, 0.49 (43%) in r²SCAN+rVV10, 0.33 (29%) in optB88-vdW and 0.29 (25%) in RPBE. In rev-vdW-DF2, all of them were too strong. RPBE's error is mostly that of NH₃ and two alkanes, which it binds too weakly or not at all. In rev-vdW-DF2, 7 differences between them of over 0.2 eV (0.61 on average) were 25% off, and 100% had the right sign. So rev-vdW-DF2 missed our pass mark (0.2 eV and 25%, with differences under 50% off and 85% right in sign). Trends between faces are barely tested. No measured case had a halogen, a precursor or a large ligand, or was on Mo or a compound.", "In all 26 whole reactions that were checked against tabulated enthalpies (of metal halides, carbonyls and RuO₄), all four methods put the way from the gaseous precursor to the film too far uphill, by a mean 1.6 to 1.9 eV a molecule (47% to 57% of the mean size). Their spread doesn't show this error, and how it's shared among the steps is unknown.", "A random 75 early fragments were searched again, about three times as hard and from another seed. In rev-vdW-DF2 that found a state over 0.1 eV lower (3% of a mean formation energy) in 6 of them, by at most 0.8 eV. The larger ones among them had had about 50 to 65 starts on PET-MAD, where later ones have 112."], "first_starts_that_became_something_else_on_PET-MAD": {"Al(C2H5)2* + C2H5*": 56, "Al(C2H5)* + 2 C2H5*": 3}, "adsorption_energy_eV": {"reaction": "Al(C2H5)3(g) → Al(C2H5)3*", "rev-vdW-DF2": -1.15, "r²SCAN+rVV10": -1.34, "optB88-vdW": -1.14, "RPBE": 0.12, "range": "1.46 eV, 156% of their mean size (0.20 eV without RPBE)", "signs": "differ, but only by RPBE's"}, "formation_energy_eV": {"reaction": "Al(solid) + 6 CH4(g) → Al(C2H5)3* + 4.5 H2(g)", "rev-vdW-DF2": 3.26, "r²SCAN+rVV10": 3.54, "optB88-vdW": 3.06, "RPBE": 5.08, "range": "2.02 eV, 54% of their mean size (0.48 eV without RPBE)", "signs": "agree"}, "desorption": {"about": "Whole, by detailed balance with an ideal gas, assuming that every collision sticks with no barrier, on 15 sites a nm². It may react sooner. The adsorbate's atoms vibrate harmonically on a rigid slab, with imaginary modes and those under 50 cm⁻¹ raised to that, which understates the entropy of what is loosely bound.", "°C": [200, 300, 400], "rev-vdW-DF2_zero_point_change_on_adsorbing_eV": 0.01, "free_energy_of_adsorption_at_10_Pa_eV": {"rev-vdW-DF2": [0.32, 0.62, 0.92], "r²SCAN+rVV10": [0.13, 0.43, 0.73], "optB88-vdW": [0.33, 0.63, 0.93]}, "log10_rate_constant_per_s": {"rev-vdW-DF2": [7.3, 9.3, 10.7], "r²SCAN+rVV10": [5.3, 7.6, 9.2], "optB88-vdW": [7.4, 9.4, 10.7], "range": [2.1, 1.8, 1.5]}, "unbound_at_this_structure_or_too_weakly_bound_for_a_rate_in": ["RPBE"]}, "in_rev-vdW-DF2": {"bonded": "Al to 2 Al and 1 Ti; C to 1 Al (×2)", "bonds_to_the_slab_Å": {"Al1–Al(s)": [2.62, 2.63], "Al1–Ti(s)": [3.04], "C2–Al(s)": [2.32], "C9–Al(s)": [2.3]}, "own_bonds_Å": {"Al1–C2": 2.17, "C2–C5": 1.54, "Al1–C9": 2.18, "C9–C12": 1.54, "Al1–C16": 2.0, "C16–C19": 1.53}, "bader_charge_e": -0.81, "bader_charges_e": {"Al1": 1.63, "C2": -0.8, "C5": 0.01, "C9": -0.81, "C12": 0.01, "C16": -0.63, "C19": 0.02}, "work_function_eV": {"clean": 4.29, "with_it": 3.97}, "d_band_centre_of_the_bonded_atoms_when_clean_eV": 1.13, "largest_move_of_a_slab_atom_Å": 0.17, "wavenumbers_cm-1": "40 63 77 92 99 107 125 130 138 145 168 179 204 222 243 265 290 310 373 391 447 502 567 602 876 890 907 935 951 962 976 984 1001 1144 1161 1181 1189 1198 1216 1352 1357 1359 1373 1388 1395 1428 1440 1442 1443 1444 1455 2841 2845 2863 2880 2905 2909 2918 2928 2937 2938 2959 2960 2990 3004 3006", "poses_and_their_eV_above_it_on_the_structures_mesh": [["Al to 2 Al and 1 Ti; C to 1 Al (×2)", 0.0], ["Al to 2 Al and 1 Ti; C to 1 Al", 0.06], ["Al to 2 Al and 1 Ti; C to 1 Al", 0.08]], "structure_Å": "Al1 0.00 0.00 1.78; C2 -1.23 -1.65 2.45; H3 -2.24 -1.99 2.12; H4 -1.52 -1.03 3.32; C5 -0.42 -2.86 2.95; H6 0.30 -2.56 3.71; H7 0.15 -3.34 2.14; H8 -1.07 -3.64 3.39; C9 -1.36 1.57 2.43; H10 -1.68 0.90 3.25; H11 -2.35 1.90 2.06; C12 -0.62 2.78 3.03; H13 0.09 2.46 3.81; H14 -0.04 3.34 2.28; H15 -1.32 3.50 3.50; C16 1.43 -0.02 3.18; H17 1.87 -1.04 3.17; H18 0.86 0.03 4.13; C19 2.56 1.01 3.21; H20 2.19 2.05 3.16; H21 3.25 0.87 2.36; H22 3.18 0.92 4.11; Ti(s) 0.56 -0.02 -1.21; Al(s) -1.45 -1.48 0.15; Al(s) -1.46 1.43 0.15"}, "doubts": ["Some of these results are doubtful; see the notes after them."], "notes_on_the_results": {"doubts": ["In DFT 2 of its 5 starts didn't stay whole, and the lowest of those became Al(C2H5)* + 2 C2H5*, so this minimum may be a high and short-lived one, whose energy is no guide to how strongly the face binds it."]}, "run_times": ["a search for a fragment's poses with the learned potential PET-MAD (106 atoms): 2,260 s on 16 vCPUs (AMD EPYC).", "relaxations with a learned potential, and not DFT (106 atoms): 46 s on one shared H100.", "rev-vdW-DF2 relaxation of a slab, 6 runs (84 to 106 atoms): 24 to 710 s each on 16 vCPUs (AMD EPYC, Intel Xeon).", "rev-vdW-DF2 single point on a slab, with a search for lower electronic states, 4 runs (84 to 106 atoms): 22 to 1,305 s each on 16 vCPUs (AMD EPYC, Intel Xeon).", "r²SCAN+rVV10 single point on a slab, with a search for lower electronic states, 2 runs (84 to 106 atoms): 122 to 376 s each on 16 vCPUs (AMD EPYC, Intel Xeon).", "optB88-vdW single point on a slab, with a search for lower electronic states, 2 runs (84 to 106 atoms): 37 to 56 s each on 16 vCPUs (AMD EPYC).", "RPBE single point on a slab, with a search for lower electronic states, 2 runs (84 to 106 atoms): 27 to 36 s each on 16 vCPUs (AMD EPYC).", "rev-vdW-DF2 force constants of an adsorbate by finite differences in the DFT code, 4 runs (106 atoms): 740 to 2,709 s each on 16 vCPUs (Intel Xeon)."]}